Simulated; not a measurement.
{"formula": "CuAlO2", "space_group": "P6_3/mmc", "property": "phonon-limited carrier mobility", "of": {"carriers": "holes"}, "method": {"name": "Iterated Boltzmann equation with all phonons and electron–phonon matrix elements in PBEsol at the structure given, dipoles and quadrupoles included, on bands that our own script fitted to HSE06's, without spin–orbit coupling", "program": "ABINIT 10.8.3, and our DFT code for HSE06's bands"}, "notes": ["The conductivity mass is the harmonic mean over three axes.", "Values without an axis are means over directions.", "The acoustic phonons' share is that of the resistivity's mean over directions, on the coarser mesh of wavevectors.", "The remaining notes are on the crystal's structure and ground state.", "r²SCAN puts Cu's and Ag's filled d levels too high, so such a compound's gap is typically 0.8 to 1.5 eV too narrow, and can close."], "caution": "Some of these results are doubtful; see the notes after them.", "values": {"drift_mobility_300K_cm2_per_V_s": 8.8, "drift_mobility_by_axis_300K_cm2_per_V_s": {"a": 12, "c": 2.1}, "weighted_mobility_300K_cm2_per_V_s": 920, "diffusion_coefficient_300K_cm2_per_s": 0.23, "momentum_relaxation_time_300K_fs": 15, "acoustic_branches_share_of_resistance_to_nearest_5_percent": 25, "conductivity_mass_300K_in_electron_masses": 3.0, "conductivity_mass_by_axis_300K_in_electron_masses": {"a": 2.2, "c": 12}, "density_of_states_mass_of_all_valleys_300K_in_electron_masses": 22, "effective_density_of_states_300K_1e19_per_cm3": 260, "modelled_seebeck_coefficient_at_1e18_per_cm3_300K_microvolt_per_K": 820, "modelled_highest_power_factor_300K_microwatt_per_cm_K2": 70, "electronic_permittivity": 4.7, "static_permittivity": 8.5, "highest_phonon_energy_meV": 105}, "structure": {"cell": {"a": 2.845, "c": 11.295}, "sites": [["Cu", "2c", "1/3", "2/3", 0.25], ["Al", "2a", 0, 0, 0], ["O", "4f", "1/3", "2/3", 0.0853]], "relaxed_in": "r²SCAN", "starting_structure": "a measured one from the Crystallography Open Database"}, "ground_state": {"method": "r²SCAN", "program": "our DFT code", "energy_above_hull_meV_per_atom": 0, "magnetic_order": "none"}, "notes_on_the_results": {"notes": ["Of the holes, 93% lie in twelve valleys near k = (0.45, 0.09, 0.33) in the cell's reciprocal vectors and 7% in six valleys near k = (0.5, 0, 0.33) in the cell's reciprocal vectors (15 meV further from the gap). HSE06 can misplace one valley against another by 0.1 eV, which could change the mobility severalfold. The band nearest the gap holds 88% of the holes, and the next bands hold the rest. The valleys' places and number are PBEsol's.", "The permittivities are PBEsol's, with its gap widened by 1.67 eV, as much as HSE06 widens it between PBEsol's edges. 1/ε∞ − 1/ε₀, together with the polar phonons' energy, sets how strongly those of long wavelength scatter. At shorter wavelengths the scattering keeps more of PBEsol's own screening.", "The Seebeck coefficient and the power factor are from a model with these carriers alone, in which the conductivity is a power of the energy, fitted to the Boltzmann equation's solution. The power factor is the highest within the doping that the model covers, at about 2 × 10²¹ per cm³. The model leaves out scattering by dopants, screening by their carriers, and phonon drag. In our tests on 19 samples of seven crystals, within the doping that it covers, it gave 0.3 to 1.4 times the measured Seebeck coefficients, and typically 0.8 times. It gave 1.2 to 6 times four measured power factors. Whether a crystal with so wide a gap can be doped that far isn't calculated.", "With PBEsol's own bands (conductivity mass 3.1 mₑ) and electronic permittivity (5.8), the mobility would be about the same. With a third as many wavevectors for the carriers, the mobility is 12% lower, so a finer mesh would probably raise it further. That is for the mean. The coarser mesh gives 11 in the basal plane and 2.2 along c.", "The holes are so heavy that they may be trapped as polarons and hop. Their mobility would then be far lower than this."], "on_the_method": {"known_error": "It leaves out defects, dopants, polarons and two-phonon scattering, and our tests, in which ten mobilities came out 0.7 to 3.2 times those measured, had no carriers as slow as these."}}, "run_times": {"this_property": ["ABINIT, PBEsol search for band valleys with its ground state (8 atoms): 5.5 min on 32 vCPUs (Intel Xeon).", "ABINIT, PBEsol DFPT electron–phonon coupling with its ground state and iterative Boltzmann mobilities (8 atoms, 72-point q-mesh, k-meshes up to 46×46×6 near the band edge): 2.2 h on 60 vCPUs (Intel Xeon)."]}}